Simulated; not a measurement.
{"formula": "La8RhIr3Au3", "space_group": "R-3m", "property": "relaxed structure and formation energy", "method": {"name": "r²SCAN", "program": "our DFT code", "known_error": "On alloys and other crystals with few anions or none in our tests, it missed measured formation enthalpies by 0.05 eV per atom and volumes by 1.5% on average. Its competing phases and elements may have used any of our builds. Put on one zero, their energies agreed within 0.13 meV per atom in nine of ten, but about one magnetic run in fifty ended in another state."}, "notes": ["A learned potential took the relaxation's first steps, and DFT finished it. No distortion of lower symmetry was looked for, except any that an order of spins or orbitals brings, so the crystal may be unstable against one.", "The values with spin–orbit coupling rest on a further run, with no atom moved. All the others leave it out. In our tests on six compounds, our DFT code and VASP differed by 0.01 eV per atom on average in the coupling's effect on the formation energy.", "The hull is built from a list of measured and predicted phases of these elements, in the same method. Most of those were relaxed by a learned potential and then loosely by DFT, which in a few left the potential's cell as it was.", "In our tests the cohesive energies of 22 transition metals missed by 0.4 eV per atom on average, and a compound carries its elements' errors in proportion.", "The states at the Fermi level are averaged over about 0.1 eV.", "A label such as La1 counts that element's sites, in the structure's order.", "The formation energy is relative to double hcp La, fcc Rh, fcc Ir and fcc Au.", "Our list of phases has no other structure of this formula, so none was compared."], "values": {"formation_energy_eV_per_atom": -0.816, "energy_above_hull_meV_per_atom": 34, "cohesive_energy_eV_per_atom": 5.38, "band_gap_eV": 0.0, "states_at_fermi_level_per_eV_per_atom": 0.46, "unenhanced_sommerfeld_coefficient_mJ_per_K2_per_mol_of_atoms": 1.09, "density_g_per_cm3": 8.9, "volume_Å3_per_atom": 29.64, "magnetic_order": "none", "formation_energy_with_spin_orbit_eV_per_atom": -0.793, "band_gap_with_spin_orbit_eV": 0.0, "states_at_fermi_level_with_spin_orbit_per_eV_per_atom": 0.48, "dimensions_of_bonding": 3, "is_polar": false, "nearest_neighbours_Å": {"La–Rh": 2.87, "La–Ir": 2.9, "La–Au": 3.17}, "neighbours": {"La1": "3 Ir at 2.90 Å and 3 Au at 3.17 Å", "La2": "1 Rh at 2.87 Å, 2 Ir at 2.90 Å and 2 Au at 3.17 Å", "Rh": "6 La at 2.87 Å [octahedron, angles 86 to 94°]", "Ir": "6 La at 2.90 Å [octahedron, angles 85 to 95°]", "Au": "6 La at 3.17 Å [octahedron, angles 83 to 97°]"}, "shortest_distances_of_other_pairs_Å": {"La–La": 3.93}, "lowest_mixture_of_other_formulas": [{"formula": "La4Ir2Au", "space_group": "Pnma", "share_of_atoms": 0.467, "formation_energy_eV_per_atom": -0.819, "structure_is_by_analogy": true}, {"formula": "La2IrAu", "space_group": "C2/m", "share_of_atoms": 0.267, "formation_energy_eV_per_atom": -0.896, "structure_is_from": "our own calculations"}, {"formula": "LaAu", "space_group": "Cmcm", "share_of_atoms": 0.133, "formation_energy_eV_per_atom": -0.9, "structure_is_from": "the Materials Project"}, {"formula": "LaRh", "space_group": "P6_3/mmc", "share_of_atoms": 0.133, "formation_energy_eV_per_atom": -0.812, "structure_is_from": "Alexandria"}], "energy_above_that_mixture_meV_per_atom": 34}, "structure": {"cell": {"a": 8.458, "c": 21.529}, "sites": [["La", "6c", 0, 0, 0.2607], ["La", "18h", 0.165, 0.835, 0.0719], ["Rh", "3a", 0, 0, 0], ["Ir", "9e", 0.5, 0, 0], ["Au", "9d", 0.5, 0, 0.5]], "relaxed_in": "r²SCAN", "before_relaxation": {"source": "a calculated one from the Alexandria database", "space_group": "R-3m", "cell": {"a": 8.485, "c": 21.585}, "sites": [["La", "6c", 0, 0, 0.2602], ["La", "18h", 0.1654, 0.8346, 0.072], ["Rh", "3a", 0, 0, 0], ["Ir", "9e", 0.5, 0, 0], ["Au", "9d", 0.5, 0, 0.5]]}}, "notes_on_the_results": {"notes": ["No lower state came from starting with parallel spins."]}, "run_times": {"relaxation_and_ground_state": ["The learned potential PET-MAD, first guess at the structure, which DFT may not use (15 atoms): 14 s on 4 vCPUs (AMD EPYC).", "Our DFT code, r²SCAN single point, 2 runs (15 atoms): 15 s (108 k-points, light settings) and 23 s (3×3×3 k-mesh, spin-polarised) on 4 vCPUs (AMD EPYC).", "Our DFT code, r²SCAN single point, 3 runs (15 atoms): from 12 s (6×6×6 k-mesh) to 14 s (108 k-points, spin-polarised, light settings) on 16 vCPUs (AMD EPYC), summing to 39 s.", "Our DFT code, r²SCAN relaxation (15 atoms, 108 k-points, 5 steps): 14 s on 16 vCPUs (AMD EPYC).", "Our DFT code, r²SCAN single point with band energies (15 atoms, 5×5×5 k-mesh, bands at 65 k-points): 26 s on 16 vCPUs (AMD EPYC).", "Our DFT code, r²SCAN single point with density of states (15 atoms, 50 k-points, 400-point k-mesh for the density of states): 17 s on 16 vCPUs (AMD EPYC).", "Our DFT code, r²SCAN+SOC single point with density of states (15 atoms, 50 k-points, 400-point k-mesh for the density of states): 64 s on 16 vCPUs (AMD EPYC).", "Together these used 46 vCPU-minutes."]}}